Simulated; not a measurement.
{"property": "capture of carriers at a defect's level", "host": "α-Al₂O₃", "formula": "Al2O3", "space_group": "R-3c", "defect": "N on a site of O next to a vacancy of Al", "symbol": "N_O–v_Al", "level": "(-2/-3)", "series": ["Capture at the levels of N_O–v_Al in α-Al₂O₃", "Capture at the (-2/-3) level of N_O in α-Al₂O₃, alone and with a neighbouring defect", "Capture at the (-2/-3) level of v_Al in α-Al₂O₃, alone and with a neighbouring defect"], "method": "Every value is calculated by DFT, and not measured, in our plane-wave PAW DFT code. Each is under its method's name: the screened hybrid HSE06; DD-r²SCAN, which is r²SCAN with a share of 1/ε∞ = 0.322 of unscreened exact exchange; the middle-range hybrid HISS; or plain r²SCAN, whose gap is too narrow. The cell has 190 sites, on r²SCAN's lattice, with one mean-value k-point and smooth cutoffs centred on 510 eV (HSE06 and HISS) and 540 eV (DD-r²SCAN and r²SCAN). Each charge's start came from a search of many sites, shapes and spins in r²SCAN and HSE06, on an earlier build. HSE06 relaxed those starts. To find two states that a downhill path joins, one charge's structure is then given the other charge and relaxed. Each method relaxed both states at those spins, and followed each along the line through the minima, with closed shells kept unpolarised. Lower electronic states were searched for at both minima's structures, and not at the other points. The points take a looser SCF tolerance than the default, which moved a test's energy by under 0.2 meV. Where the carrier leaves its orbital on the defect, the difference of the two curves is extended as a straight line. Levels have Kumagai and Oba's correction (Phys. Rev. B 89, 195205), and count from that method's own band edges. The ions beyond the cell are added, as a second vibration that a point charge displaces, to the relaxation energies, Huang–Rhys factors, light, barriers and cross-sections. Cross-sections follow Alkauskas, Yan and Van de Walle (Phys. Rev. B 90, 075202), on each method's anharmonic curves. All take HSE06's electron–phonon coupling with the bands within 26 meV of the edge, uncorrected for the cell's charge, and a point charge's Sommerfeld factor at HSE06's harmonic mean mass. That analysis is by our own code. There is no spin–orbit coupling, dispersion term, vibrational entropy or narrowing of the gap by vibrations.", "lab_check": {"result": "This kind missed most of the marks that were set before it was compared with measurements. Only its levels passed. The figures are HSE06's, mostly for Si, Ge and GaN, and no gate oxide or silicon nitride was checked.", "levels": "Passed in HSE06 and DD-r²SCAN, and missed in the other two. 55 of 57 were found, and missed by 0.13 eV on average (10% of the gap), and by up to 0.67. DD-r²SCAN's missed by 0.13, HISS's by 0.18 and r²SCAN's by 0.28. Differences within a host missed by 0.14 eV, which is 90% of their mean size, though those over 0.2 eV had the right sign in 93% of pairs. The only three in oxides (Ga₂O₃ and ZnO) were all about 0.4 eV too shallow (34 to 71% of their depth). HSE06's gaps of GaN and AlN are 8% too narrow, and the other hybrids' 5 to 16% too wide. Oxides' gaps may be further off.", "relaxation_energies": "Missed. 20 were too large by 0.17 eV on average (53% of the measured mean), as an offset and not a factor, and the other hybrids' were larger still. In GaN about 0.07 eV of that comes from how the measured ones are defined. Changes within a host were good to 28%, and those over 0.1 eV had the right sign in 96% of pairs. Ten phonon energies were 37% too low, largely as they leave out the ions beyond the cell.", "light": "Missed. All 16 energies were too low, by 0.45 eV on average (17%; DD-r²SCAN's missed by 12% and HISS's by 11%) and by up to 1.3 in ZnO, though changes over 0.2 eV within a host all had the right sign. Ten widths in GaN were within 11% on average, but their order was unreliable.", "cross_sections": "Missed badly. 30 of 44 got a value. The 16 that release under three times their relaxation energy were off by a median factor of 10, and by up to 10⁵. The other 14 were off by a median factor of about 6,000, and by up to 10¹⁰ or more, nearly all too low, as were all 7 at attractive centres.", "barriers": "Missed. The cross-sections' own had a value for only 11, which missed by 0.02 eV on average, or as much as their size. Of the 16 classical barriers on the curves, 8 were under 0.1 eV, and the rest were 0.12 to 2.3 eV. So a high barrier or a small cross-section here doesn't show that the real capture is slow."}, "known_error": "A random sample, of 69 levels of 25 defects, was repeated in HSE06 in a cell about twice as large, at one k-point. In gaps over 2 eV the levels moved by 0.3% of the gap on average, the relaxation energies by 1.5% of their mean and the barriers by 5% of theirs. In narrower gaps those were 1.3%, 7% and 27%, the last mostly in a few cases. Cross-sections typically moved under twofold, but at worst by over 10⁵ (in Ge). By the later, fuller set of those repeats, about one in nine distances between the minima, and one in seven Huang–Rhys factors, moved by 10% or more. Searching 26 crossings in all coordinates changed their barriers by about 20% of their mean, and lowered 5 by over 0.1 eV. In a small cell, VASP's HSE06 repeated 172 sums of the two relaxation energies to 0.3% of their mean in the wider gaps, and to 0.5% in the narrower. In one more it ended in another electronic state, and was 55% higher. A barrier that rests on an extended curve is rough. Searching 61 defects again, with three times the random moves, found a lower state at 7 of their 183 stable charges (4%).", "definitions": "Q is the mass-weighted distance along the straight line from the higher charge's minimum (x = 0) to the lower's (x = 1). A charge's relaxation energy is its energy at the other's structure above its own minimum. Its phonon energy is from the cell's curvature along Q about that minimum, and its Huang–Rhys factor counts the phonons in its relaxation. A barrier on the curves is the least classical energy at which the two states meet, with the carrier at its band's edge. Tunnelling or a crossing off the line can make a real activation energy far lower, and a repulsive centre's field adds to it. Marcus's is (released − λ)²/4λ, for the mean relaxation energy λ, where the two are within twofold. A capture is inverted if it releases more than the final charge's relaxation energy. Light's energies are vertical ones, between the level and that band's edge. They're given where they lie in the gap and both charges keep the carrier on the defect, and don't show that it glows. A width is at half height, for a Gaussian. It takes one vibration along the line for all those in the cell, and so is narrower than they would give wherever soft and stiff ones both take part. A cross-section is for direct capture by many phonons alone, into one final structure, and is the coefficient over √(3kT/m), with the density-of-states mass. It leaves out capture through excited or hydrogen-like states, other vibrations, Auger capture and light, so a real one can be far larger. The carrier is taken to be in its band, though many oxides trap holes by themselves. A host's atom between the sites, with an empty site beside it, has sometimes just swung aside by about 1 Å, with its bonds whole. A small v is a vacancy.", "notes_with_values_in_HSE06_unless_they_name_another_method": ["Some of these results are doubtful; see the notes after them."], "band_gap_eV": {"HSE06": 8.11, "DD-r²SCAN": 10.15, "HISS": 9.45, "r²SCAN": 7.15}, "level_above_valence_band_eV": {"HSE06": 2.87, "DD-r²SCAN": 3.94, "HISS": 3.46, "r²SCAN": 2.16}, "distance_between_the_minima_u½Å": {"HSE06": 1.66, "DD-r²SCAN": 1.8, "HISS": 1.8, "r²SCAN": 1.49}, "longest_move_of_an_atom_Å": {"HSE06": 0.16, "DD-r²SCAN": 0.18, "HISS": 0.18, "r²SCAN": 0.15}, "part_of_each_relaxation_energy_from_ions_beyond_the_cell_eV": 0.39, "states": [{"charge": -2, "net_spin_μB": 2, "structure_in_HSE06": "One Al lies between the sites, with 6 O at 1.91 to 1.93 Å. One N lies on a 4-fold site of O, with 3 Al at 1.87 to 2.16 Å. A 6-fold site of Al is empty, 1.92 Å from the Al and 5.43 Å from the N. A 6-fold site of Al is empty, 1.93 Å from the Al and 2.10 Å from the N. The two empty sites are 3.85 Å apart. Those two atoms are 3.64 Å apart.", "relaxation_energy_eV": {"HSE06": 1.38, "DD-r²SCAN": 1.63, "HISS": 1.66, "r²SCAN": 1.07}, "phonon_energy_meV": {"HSE06": 56, "DD-r²SCAN": 57, "HISS": 57, "r²SCAN": 55}, "Huang_Rhys_factor": {"HSE06": 21.0, "DD-r²SCAN": 25.0, "HISS": 26.0, "r²SCAN": 16.0}}, {"charge": -3, "net_spin_μB": 1, "structure_in_HSE06": "One Al lies between the sites, with 6 O at 1.91 to 1.92 Å. One N lies on a 4-fold site of O, with 3 Al at 1.82 to 1.89 Å. A 6-fold site of Al is empty, 1.93 Å from the Al and 5.51 Å from the N. A 6-fold site of Al is empty, 1.92 Å from the Al and 2.12 Å from the N. The two empty sites are 3.85 Å apart. Those two atoms are 3.70 Å apart.", "relaxation_energy_eV": {"HSE06": 1.65, "DD-r²SCAN": 1.86, "HISS": 1.88, "r²SCAN": 1.43}, "phonon_energy_meV": {"HSE06": 65, "DD-r²SCAN": 66, "HISS": 67, "r²SCAN": 65}, "Huang_Rhys_factor": {"HSE06": 23.0, "DD-r²SCAN": 26.0, "HISS": 26.0, "r²SCAN": 20.0}}], "electron_capture": {"reaction": "N_O–v_Al(-2) + e⁻ → N_O–v_Al(-3)", "centre": "repulsive", "energy_released_eV": {"HSE06": 5.24, "DD-r²SCAN": 6.21, "HISS": 5.98, "r²SCAN": 5.0}, "barrier_on_the_curves_eV": {"DD-r²SCAN": "over 2.5"}, "Marcus's_barrier_eV": {"HSE06": 2.29, "DD-r²SCAN": "over 2.5", "HISS": "over 2.5", "r²SCAN": "over 2.5"}, "emitted_light_eV": {"HSE06": 3.59, "DD-r²SCAN": 4.35, "HISS": 4.11, "r²SCAN": 3.56}, "its_width_at_0_K_eV": {"HSE06": 0.82, "DD-r²SCAN": 0.85, "HISS": 0.85, "r²SCAN": 0.79}, "absorbed_light_that_frees_the_carrier_eV": {"HSE06": 6.62, "DD-r²SCAN": 7.84, "HISS": 7.64, "r²SCAN": 6.07}, "doubts_on_the_cross_section": "In HSE06 the capture releases over three times its relaxation energy, where one vibration gives far too little, and other routes usually take over.", "direct_multiphonon_cross_section_at_300_K_cm²": {"HSE06": "under 1e-24", "DD-r²SCAN": "under 1e-24", "HISS": "under 1e-24", "r²SCAN": "under 1e-24"}, "in_HSE06": {"coupling_eV_per_u½Å": 0.015, "coupling_taken_at": "N_O–v_Al(-3)", "Sommerfeld_factor_at_300_K": 0.00023}}, "hole_capture": {"reaction": "N_O–v_Al(-3) + h⁺ → N_O–v_Al(-2)", "centre": "attractive", "energy_released_eV": {"HSE06": 2.87, "DD-r²SCAN": 3.94, "HISS": 3.46, "r²SCAN": 2.16}, "barrier_rests_on_an_extended_curve_in": "HSE06, DD-r²SCAN, HISS and r²SCAN", "barrier_on_the_curves_eV": {"r²SCAN": "0.3 to 0.4, by where the extension begins"}, "Marcus's_barrier_eV": {"HSE06": 0.3, "DD-r²SCAN": 0.69, "HISS": 0.41, "r²SCAN": 0.16}, "emitted_light_eV": {"HSE06": 1.49, "DD-r²SCAN": 2.31, "HISS": 1.81, "r²SCAN": 1.08}, "its_width_at_0_K_eV": {"HSE06": 0.68, "DD-r²SCAN": 0.75, "HISS": 0.76, "r²SCAN": 0.58}, "absorbed_light_that_frees_the_carrier_eV": {"HSE06": 4.52, "DD-r²SCAN": 5.8, "HISS": 5.34, "r²SCAN": 3.59}, "doubts_on_the_cross_section": "With the coupling at N_O–v_Al(-3) instead, HSE06 gives 9.1e-18 cm². An attractive centre often captures much faster through its hydrogen-like states.", "direct_multiphonon_cross_section_at_300_K_cm²": {"HSE06": 2.3e-21, "DD-r²SCAN": "under 1e-24", "HISS": 1.2e-22}, "in_HSE06": {"coupling_eV_per_u½Å": 0.0002, "coupling_taken_at": "N_O–v_Al(-2)", "Sommerfeld_factor_at_300_K": 46.0, "coefficient_at_300_K_cm³_per_s": 1.8e-14, "cross_section_cm²": {"150 K": 2.9e-21, "450 K": 3.3e-21}, "its_activation_energy_near_300_K_eV": 0.01}}, "agreement_between_methods": {"the_level_lies": {"in the gap's lower half": "HSE06, DD-r²SCAN, HISS and r²SCAN"}, "the_lower_barrier_on_the_curves_is": {"the hole's": "HSE06, DD-r²SCAN and HISS"}, "the_electron's_capture_is": {"inverted": "HSE06, DD-r²SCAN, HISS and r²SCAN"}, "the_hole's_capture_is": {"inverted": "HSE06, DD-r²SCAN, HISS and r²SCAN"}, "range_of_λ_among_the_hybrids_as_percent_of_its_mean": 15}, "atoms_in_HSE06": {"orbital_that_takes_the_carrier": "By Löwdin's projections at x = 0.5 and one k-point, which can make like atoms differ, it has 64% on N1 (mostly p) and 11% on O7 (mostly p), and 1% on the half of the atoms that is furthest from the defect.", "bonds_and_near_distances_that_change_most_Å_from_-2_to_-3": ["Al4–N1 2.158 → 1.890", "Al2–O14 1.892 → 2.010", "Al4–O15 1.831 → 1.940", "Al3–N1 1.937 → 1.831", "O7–O1 3.919 → 4.015", "O13–Al5 2.014 → 1.937", "Al4–O12 1.923 → 1.999", "O7–O11 2.613 → 2.688", "O6–N1 2.769 → 2.842"], "shortest_distances_between_a_vacancy's_neighbours_Å": ["O–O 2.61 → 2.69 (2.53 in the perfect crystal)", "O–N 2.64 → 2.70 (2.53 in the perfect crystal)", "O–O 2.68 → 2.68 (2.53 in the perfect crystal)", "O–O 2.68 → 2.68 (2.53 in the perfect crystal)", "O–O 2.68 → 2.68 (2.53 in the perfect crystal)", "O–N 2.75 → 2.70 (2.53 in the perfect crystal)"], "columns": "atom | place at x = 0, in Å from the defect's middle | move to x = 1, in Å | moments at x = 0 and 1, in μB | Bader charges likewise", "nearest_atoms": ["Al1 | -0.20 -0.35 0.82 | 0.00 0.00 -0.01 | 0.00 0.00 | 2.58 2.58", "N1 | 0.58 1.07 -2.44 | -0.01 -0.07 -0.11 | 1.45 0.75 | -1.02 -1.68", "O1 | 1.45 -0.45 -0.18 | 0.01 -0.01 0.01 | 0.02 0.01 | -1.72 -1.72", "O2 | -1.11 -1.72 -0.16 | -0.01 -0.01 0.00 | 0.00 0.00 | -1.72 -1.73", "O3 | 0.74 1.01 1.79 | 0.00 0.00 -0.01 | 0.00 0.00 | -1.72 -1.73", "O4 | 0.54 -1.84 1.77 | 0.00 0.00 0.00 | 0.00 0.00 | -1.72 -1.73", "O5 | -1.85 -0.24 1.78 | 0.00 0.00 0.00 | 0.00 0.00 | -1.72 -1.72", "O6 | -0.93 1.16 -0.13 | 0.01 -0.02 -0.01 | 0.01 0.01 | -1.72 -1.72", "Al3 | 2.28 0.98 -3.38 | -0.04 0.03 0.07 | 0.06 0.04 | 2.57 2.57", "O7 | -1.66 -0.32 -2.56 | -0.10 -0.05 -0.01 | 0.08 0.00 | -1.66 -1.71", "O8 | -0.97 -1.69 4.17 | 0.00 0.00 0.00 | 0.00 0.00 | -1.71 -1.71", "O9 | -0.96 0.99 4.17 | 0.00 0.00 0.00 | 0.00 0.00 | -1.71 -1.71", "O10 | 1.35 -0.37 4.17 | 0.00 0.00 0.00 | 0.00 0.00 | -1.71 -1.71", "O11 | 0.57 -1.68 -2.59 | 0.00 -0.03 0.03 | 0.02 0.01 | -1.70 -1.71", "Al4 | -0.22 -0.47 -3.73 | 0.01 0.09 0.14 | 0.05 0.03 | 2.58 2.58", "O12 | 1.46 -0.24 -4.62 | 0.02 -0.01 -0.02 | 0.00 0.00 | -1.73 -1.73", "O13 | -1.08 1.02 -4.58 | -0.06 0.00 -0.04 | 0.04 0.02 | -1.71 -1.72", "O14 | -0.95 3.68 -0.24 | 0.02 -0.02 -0.02 | 0.00 0.00 | -1.73 -1.73", "O15 | -0.94 -1.89 -4.64 | 0.02 0.02 0.02 | 0.00 0.00 | -1.73 -1.73", "Al5 | -2.55 1.00 -5.95 | 0.00 0.00 0.01 | 0.00 0.00 | 2.58 2.58"]}, "curves_in_HSE06": {"columns": "x | Q in u½Å | the cell's energy in eV above its own minimum, of N_O–v_Al(-2) | of N_O–v_Al(-3). Brackets mark a point that the curve leaves out, as one charge's electrons are changing their state there or before it, and a dash one that wasn't obtained.", "points": ["-1.58 | -2.62 | 2.604 | 7.441", "-1.16 | -1.93 | 1.402 | 5.361", "-0.76 | -1.27 | 0.602 | 3.663", "-0.37 | -0.62 | 0.142 | 2.285", "0.00 | 0.00 | 0.000 | 1.256", "0.25 | 0.42 | 0.064 | 0.724", "0.50 | 0.83 | 0.253 | 0.331", "0.75 | 1.25 | 0.564 | 0.085", "1.00 | 1.66 | 0.986 | 0.000", "1.32 | 2.20 | (1.645) | 0.153", "1.63 | 2.72 | (2.266) | 0.618", "1.94 | 3.22 | – | 1.422", "2.24 | 3.73 | – | 2.627"]}, "host_crystal": {"primitive_cell_Å": ["-4.7596 0.0000 0.0000", "2.3798 -4.1219 0.0000", "-2.3798 1.3740 4.3321"], "supercell_matrix": [[-2, -3, -1], [0, 2, -1], [3, 0, -1]], "nearest_image_Å": 12.7, "means_over_directions_in_r²SCAN": {"optical_permittivity": 3.1, "static_permittivity": 10.1, "mean_longitudinal_optical_phonon_meV": 108}, "masses_of_one_band_and_valley_in_HSE06": {"electron": {"density_of_states": 0.38, "harmonic_mean": 0.38}, "hole": {"density_of_states": 2.1, "harmonic_mean": 0.9}}}, "notes_on_the_results": {"notes_with_values_in_HSE06_unless_they_name_another_method": ["N_O–v_Al(-2) is never the lowest charge (a negative U), by at least 0.14 eV: -1 and -3 are equal at 3.01 eV from the valence band's edge."]}, "run_times": ["HSE06 relaxation and search for lower electronic states in our DFT code, 3 runs (189 atoms): 18 to 27 s each on one H100.", "HSE06 in our DFT code: both charges' relaxations, the points of both curves, and the searches for lower electronic states (189 atoms): 234 s on one H100.", "HSE06 relaxation of the perfect supercell, and band edges in the primitive cell, in our DFT code (190 atoms): 22 s on one H200.", "HSE06 electron–phonon couplings with the band edges in our DFT code (189 atoms): 128 s on one H100.", "DD-r²SCAN in our DFT code: both charges' relaxations, the points of both curves, and the searches for lower electronic states (189 atoms): 304 s on one H100.", "DD-r²SCAN relaxation of the perfect supercell, and band edges in the primitive cell, in our DFT code (190 atoms): 14 s on one H200.", "HISS in our DFT code: both charges' relaxations, the points of both curves, and the searches for lower electronic states (189 atoms): 324 s on one H100.", "HISS relaxation of the perfect supercell, and band edges in the primitive cell, in our DFT code (190 atoms): 28 s on one H200.", "r²SCAN in our DFT code: both charges' relaxations, the points of both curves, and the searches for lower electronic states (189 atoms): 920 s on 32 vCPUs (AMD EPYC 9755).", "r²SCAN relaxation of the perfect supercell, and band edges in the primitive cell, in our DFT code (190 atoms): 12 s on 32 vCPUs (AMD EPYC)."]}